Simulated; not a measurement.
{"formula": "NbO2", "space_group": "I4_1/a", "property": "point defect", "of": {"defect": "C on O's site", "site": ["O", "16f", 0.1094, 0.3851, 0.4868]}, "method": {"name": "DD-RSH-CAM supercell at one k-point, with the atoms held where r²SCAN left them after a search in PBEsol, and corrected for its size", "program": "VASP 6.6.1, with our DFT code for the band gap and the permittivities, and pydefect 0.10.1 for the correction", "known_error": "Four deep acceptors' levels were 0.4 to 1.2 eV deeper than measured."}, "notes": ["Only the nearest neighbours are listed, so longer bonds may be left out.", "The remaining notes are on the crystal's structure and ground state.", "A crystal with this formula and space group has been made, but this one began from another, predicted structure, and needn't have the same arrangement of atoms."], "caution": "Some of these results are doubtful; see the notes after them.", "structure": {"origin_choice": 2, "cell": {"a": 9.688, "c": 5.991}, "sites": [["Nb", "16f", 0.0115, 0.0078, 0.2767], ["O", "16f", 0.1027, 0.4012, 0.0078], ["O", "16f", 0.1094, 0.3851, 0.4868]], "relaxed_in": "r²SCAN", "starting_structure": "a calculated one from the Open Quantum Materials Database"}, "values": {"host_band_gap_eV": 1.24, "stable_charges": null, "transition_levels": [{"charges": "0/-2", "above_valence_band_eV": null, "below_conduction_band_eV": null}]}, "ground_state": {"method": "r²SCAN", "program": "our DFT code", "energy_above_hull_meV_per_atom": 0, "magnetic_order": "none"}, "notes_on_the_results": {"notes": ["Charges from 0 to −2 were calculated, in a supercell of 72 atoms whose images lie 9.7 Å apart. There, at one mean-value k-point, away from Γ, VASP relaxed ten defect structures with PBEsol, and then, with r²SCAN, the best at each charge that the defect held. A relaxation stops, often at its first step in the second functional, once it is predicted to gain under 4 meV more in the first or 8 meV in the second, and that gain is counted. One that runs out of steps may have up to 50 meV left. The size correction (after Kumagai and Oba) uses a static permittivity of 21 to 32 by axis. Of two sites it is on the one that is lowest at a charge of −2, by 0.31 eV in PBEsol. Its other charges were started only there, and on another site its levels may differ.", "VASP then ran DD-RSH-CAM on two of the defect's structures and on the perfect cell, with the atoms held. Those are the states that were stable in r²SCAN or might become so, and the hybrid hasn't tested any other charge. The valence-band top is the perfect cell's highest level, moved by r²SCAN's step from its k-point to the true top, and the gap of 1.2 eV is DD-RSH-CAM's by our DFT code. DD-RSH-CAM's share of exact exchange falls from 100% at short range to 9% at long range, which is the inverse of the crystal's electronic permittivity, and is half way between at 0.3 Å. Where a band edge is made of d levels whose shell isn't full, DD-RSH-CAM's gap can be far too wide: by 1 to 3 eV in the monoxides from MnO to NiO (Liu et al., 2020, J. Phys.: Condens. Matter 32, 015502). In our tests it is 0.7 eV too wide in TiO₂, whose shell is empty, and in LiCoO₂, whose cobalt has no moment, it is 6.5 eV where HSE06 gives 4.2.", "The study in r²SCAN has these doubts. At a charge of −2, but for the move of the conduction-band bottom to HSE06's, electrons are bound hardly more deeply than in the perfect crystal, if at all, and may lie on the host. So that charge isn't counted. Whether a charge more negative than 0 is stable isn't known, since that turns on an energy that this method can't give. The hybrid ran only on its structures, so a level beside a charge of −2 isn't settled here either.", "As the Fermi level rises through the gap, the defect's charge seems to go from 0 to −2. (0/−2) isn't settled: at a charge of −1, not every starting structure settled in the search for a distortion that traps its hole. Whatever that state's energy, the charges 0 and −2 cross 0.97 eV above the valence-band top and 0.27 eV below the conduction-band bottom. The charge of 0 may not be stable at all, since the state at a charge of −1 may lie lower. No positive state was found to be stable in the gap.", "Counting from the valence-band top, the study from r²SCAN's energies, in HSE06's gap of 1.3 eV, has (0/−2) unsettled at 1.02 eV. Not all of that study's levels are settled.", "At a charge of −2, it has 3 Nb at 1.94 to 2.06 Å, where O had 3 Nb at 2.01 to 2.08 Å. At a charge of 0, it has 3 Nb at 1.96 to 2.11 Å, where O had 3 Nb at 2.01 to 2.08 Å.", "No run was made at a positive charge, since the search stops where PBEsol shows no level of the defect's own for more holes, so such a state isn't ruled out. Not every starting structure settled in the search for a distortion that traps a hole at a charge of −2, so a lower state at a charge of −1 may have been missed.", "The remaining notes are on the crystal's structure and ground state.", "At its size, the gap in r²SCAN is typically 20 to 40% too narrow, by our tests, and can be under half the real one."]}, "run_times": {"this_property": ["Our DFT code, r²SCAN DFPT permittivity and Born charges with their ground state (24 atoms, 160 k-points, further k-points of its own for the field's response): 49 s on 16 vCPUs (AMD EPYC).", "Our DFT code, RPA@r²SCAN dielectric matrix at one q-point with its ground state (24 atoms, 3 k-points, 1,173 empty bands, 150 eV screening cutoff): 33 s on 16 vCPUs (AMD EPYC).", "Our DFT code, DD-RSH-CAM single point (24 atoms, 81 k-points): 3.0 min on 16 vCPUs (AMD EPYC).", "Our DFT code, DD-RSH-CAM's screened stand-in single point with band energies (24 atoms, 81 k-points, bands at 2 k-points): 2.8 min on 16 vCPUs (AMD EPYC).", "Our DFT code, r²SCAN single point (24 atoms, 32 k-points): 9 s on 4 vCPUs (AMD EPYC).", "Our DFT code, HSE06 single point with band energies (24 atoms, 81 k-points, bands at 2 k-points): 2.3 min on 16 vCPUs (AMD EPYC).", "Our DFT code, r²SCAN single point with band energies (24 atoms, 81 k-points, bands at 4 k-points): 13 s on 4 vCPUs (AMD EPYC).", "Our DFT code, r²SCAN DFPT Γ-point phonons, permittivity and Born charges with their ground state (24 atoms, 160 k-points, further k-points of its own for the field's response): 1.9 min on 16 vCPUs (AMD EPYC).", "pydefect, finite-size charge corrections, 10 runs: 2 to 3 s each on 4 vCPUs (AMD EPYC), summing to 24 s.", "Its runs, timed or not, include those on the perfect crystal, and the semilocal search for the defect's structures."]}}